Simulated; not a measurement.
{"series": "recombinative desorption, as the cover of the other sites changes (reaction: CH₃* + H* → CH₄(g); crystal: Si; face: (001)-2×1; at neighbouring atoms of two dimers in one row (Si–CH₃ and Si–H))", "what_changes": "the cover of the other sites", "about": "These values are gathered from the members' own records, and the series may have further members that aren't given here. A pair of members is compared in the methods that have both. The methods disagree on it if two put it in opposite orders, each by more than any stated margin, and it's otherwise too close to tell if one is within that margin. Signs are counted likewise. A percentage is null where the mean size is within the margin. Agreement between methods doesn't show that they're right.", "quantities": [{"quantity": "the barrier from the lowest earlier minimum on the surface to the saddle, in eV", "methods_and_checks": [{"for": ["H"], "about": "Plane-wave PAW DFT on slabs in the DFT code, with no zero-point terms. A learned potential proposed the structures, r²SCAN+rVV10 converged them, and any other method is a single point on those. This sort of step missed our check against measurements. Against 6 measured barriers to the desorption of H₂ from Si, Ge and diamond, and of HCl and HBr from Ge, with zero-point terms added and the lowest of our mechanisms for each, r²SCAN+rVV10 was off by 0.33 eV on average (15% of their mean size), and too high in 4. On the same structures the error was 0.34 eV (15%) in HSE06-D3(BJ), 0.43 eV (19%) in rev-vdW-DF2, 0.49 eV (21%) in RPBE. Of 8 differences over 0.3 eV between those cases, r²SCAN+rVV10 had the right sign in 8, and was off by 0.63 eV (39%) on average. Most of the references rest on desorption peaks with an assumed prefactor, and are uncertain by about 15%. The largest misses, on diamond, are each for one mechanism. RPBE has no dispersion term, so can put a state that dispersion binds, as it does a large adsorbed molecule, far too high. The methods' agreement is therefore also counted without it. A value “on a cluster” is a hybrid's on the slab, corrected to the named method on a cluster that is cut from it, and so isn't independent of that hybrid's."}, {"for": ["none"], "about": "Plane-wave PAW DFT on slabs in the DFT code, with no zero-point terms. A learned potential proposed the structures, r²SCAN+rVV10 converged them, and any other method is a single point on those. This sort of step missed our check against measurements. Against 6 measured barriers to the desorption of H₂ from Si, Ge and diamond, and of HCl and HBr from Ge, with zero-point terms added and the lowest of our mechanisms for each, r²SCAN+rVV10 was off by 0.33 eV on average (15% of their mean size), and too high in 4. On the same structures the error was 0.34 eV (15%) in HSE06-D3(BJ), 0.43 eV (19%) in rev-vdW-DF2, 0.49 eV (21%) in RPBE. Of 8 differences over 0.3 eV between those cases, r²SCAN+rVV10 had the right sign in 8, and was off by 0.63 eV (39%) on average. Most of the references rest on desorption peaks with an assumed prefactor, and are uncertain by about 15%. The largest misses, on diamond, are each for one mechanism. RPBE has no dispersion term, so can put a state that dispersion binds, as it does a large adsorbed molecule, far too high. The methods' agreement is therefore also counted without it."}], "members": [{"member": "H", "note": "Its own record lists a doubt.", "r²SCAN+rVV10": 3.09, "CCSD(T) on a cluster": 3.44, "HSE06-D3(BJ)": 3.09, "rev-vdW-DF2": 2.88, "RPBE": 2.92, "ωB97M-V": 3.44}, {"member": "none", "r²SCAN+rVV10": 2.88, "HSE06-D3(BJ)": 2.83, "rev-vdW-DF2": 2.49, "RPBE": 2.55}], "agreement": {"margin": 0.03, "all methods but CCSD(T) on a cluster and RPBE": {"on_each_member's_sign": {"agree": 2, "disagree": 0}, "on_each_pair's_order": {"agree": 1, "disagree": 0}}, "all methods": {"on_each_member's_sign": {"agree": 2, "disagree": 0}, "on_each_pair's_order": {"agree": 1, "disagree": 0}}, "HSE06-D3(BJ) against r²SCAN+rVV10": {"on_each_member's_sign": {"agree": 2, "disagree": 0}, "on_each_pair's_order": {"agree": 1, "disagree": 0}, "mean_difference": -0.025, "mean_absolute_difference_as_percent_of_the_mean_size": 0.8, "mean_absolute_difference_in_changes_between_members_as_percent_of_their_mean_size": 23.8}, "rev-vdW-DF2 against r²SCAN+rVV10": {"on_each_member's_sign": {"agree": 2, "disagree": 0}, "on_each_pair's_order": {"agree": 1, "disagree": 0}, "mean_difference": -0.3, "mean_absolute_difference_as_percent_of_the_mean_size": 10.1, "mean_absolute_difference_in_changes_between_members_as_percent_of_their_mean_size": 85.7}, "RPBE against r²SCAN+rVV10": {"on_each_member's_sign": {"agree": 2, "disagree": 0}, "on_each_pair's_order": {"agree": 1, "disagree": 0}, "mean_difference": -0.25, "mean_absolute_difference_as_percent_of_the_mean_size": 8.4, "mean_absolute_difference_in_changes_between_members_as_percent_of_their_mean_size": 76.2}}}, {"quantity": "the largest rise on the whole way from the reactants to the products, any desorption included, in eV", "methods_and_checks": [{"for": ["H"], "about": "Plane-wave PAW DFT on slabs in the DFT code, with no zero-point terms. A learned potential proposed the structures, r²SCAN+rVV10 converged them, and any other method is a single point on those. This sort of step missed our check against measurements. Against 6 measured barriers to the desorption of H₂ from Si, Ge and diamond, and of HCl and HBr from Ge, with zero-point terms added and the lowest of our mechanisms for each, r²SCAN+rVV10 was off by 0.33 eV on average (15% of their mean size), and too high in 4. On the same structures the error was 0.34 eV (15%) in HSE06-D3(BJ), 0.43 eV (19%) in rev-vdW-DF2, 0.49 eV (21%) in RPBE. Of 8 differences over 0.3 eV between those cases, r²SCAN+rVV10 had the right sign in 8, and was off by 0.63 eV (39%) on average. Most of the references rest on desorption peaks with an assumed prefactor, and are uncertain by about 15%. The largest misses, on diamond, are each for one mechanism. RPBE has no dispersion term, so can put a state that dispersion binds, as it does a large adsorbed molecule, far too high. The methods' agreement is therefore also counted without it. A value “on a cluster” is a hybrid's on the slab, corrected to the named method on a cluster that is cut from it, and so isn't independent of that hybrid's."}, {"for": ["none"], "about": "Plane-wave PAW DFT on slabs in the DFT code, with no zero-point terms. A learned potential proposed the structures, r²SCAN+rVV10 converged them, and any other method is a single point on those. This sort of step missed our check against measurements. Against 6 measured barriers to the desorption of H₂ from Si, Ge and diamond, and of HCl and HBr from Ge, with zero-point terms added and the lowest of our mechanisms for each, r²SCAN+rVV10 was off by 0.33 eV on average (15% of their mean size), and too high in 4. On the same structures the error was 0.34 eV (15%) in HSE06-D3(BJ), 0.43 eV (19%) in rev-vdW-DF2, 0.49 eV (21%) in RPBE. Of 8 differences over 0.3 eV between those cases, r²SCAN+rVV10 had the right sign in 8, and was off by 0.63 eV (39%) on average. Most of the references rest on desorption peaks with an assumed prefactor, and are uncertain by about 15%. The largest misses, on diamond, are each for one mechanism. RPBE has no dispersion term, so can put a state that dispersion binds, as it does a large adsorbed molecule, far too high. The methods' agreement is therefore also counted without it."}], "members": [{"member": "H", "note": "Its own record lists a doubt.", "r²SCAN+rVV10": 3.09, "CCSD(T) on a cluster": 3.44, "HSE06-D3(BJ)": 3.09, "rev-vdW-DF2": 2.88, "RPBE": 2.92, "ωB97M-V": 3.44}, {"member": "none", "r²SCAN+rVV10": 2.88, "HSE06-D3(BJ)": 2.83, "rev-vdW-DF2": 2.49, "RPBE": 2.55}], "agreement": {"margin": 0.03, "all methods but CCSD(T) on a cluster and RPBE": {"on_each_member's_sign": {"agree": 2, "disagree": 0}, "on_each_pair's_order": {"agree": 1, "disagree": 0}}, "all methods": {"on_each_member's_sign": {"agree": 2, "disagree": 0}, "on_each_pair's_order": {"agree": 1, "disagree": 0}}, "HSE06-D3(BJ) against r²SCAN+rVV10": {"on_each_member's_sign": {"agree": 2, "disagree": 0}, "on_each_pair's_order": {"agree": 1, "disagree": 0}, "mean_difference": -0.025, "mean_absolute_difference_as_percent_of_the_mean_size": 0.8, "mean_absolute_difference_in_changes_between_members_as_percent_of_their_mean_size": 23.8}, "rev-vdW-DF2 against r²SCAN+rVV10": {"on_each_member's_sign": {"agree": 2, "disagree": 0}, "on_each_pair's_order": {"agree": 1, "disagree": 0}, "mean_difference": -0.3, "mean_absolute_difference_as_percent_of_the_mean_size": 10.1, "mean_absolute_difference_in_changes_between_members_as_percent_of_their_mean_size": 85.7}, "RPBE against r²SCAN+rVV10": {"on_each_member's_sign": {"agree": 2, "disagree": 0}, "on_each_pair's_order": {"agree": 1, "disagree": 0}, "mean_difference": -0.25, "mean_absolute_difference_as_percent_of_the_mean_size": 8.4, "mean_absolute_difference_in_changes_between_members_as_percent_of_their_mean_size": 76.2}}}, {"quantity": "the reaction energy, in eV", "methods_and_checks": [{"for": ["H"], "about": "Plane-wave PAW DFT on slabs in the DFT code, with no zero-point terms. A learned potential proposed the structures, r²SCAN+rVV10 converged them, and any other method is a single point on those. This sort of step missed our check against measurements. Against 6 measured barriers to the desorption of H₂ from Si, Ge and diamond, and of HCl and HBr from Ge, with zero-point terms added and the lowest of our mechanisms for each, r²SCAN+rVV10 was off by 0.33 eV on average (15% of their mean size), and too high in 4. On the same structures the error was 0.34 eV (15%) in HSE06-D3(BJ), 0.43 eV (19%) in rev-vdW-DF2, 0.49 eV (21%) in RPBE. Of 8 differences over 0.3 eV between those cases, r²SCAN+rVV10 had the right sign in 8, and was off by 0.63 eV (39%) on average. Most of the references rest on desorption peaks with an assumed prefactor, and are uncertain by about 15%. The largest misses, on diamond, are each for one mechanism. RPBE has no dispersion term, so can put a state that dispersion binds, as it does a large adsorbed molecule, far too high. The methods' agreement is therefore also counted without it. A value “on a cluster” is a hybrid's on the slab, corrected to the named method on a cluster that is cut from it, and so isn't independent of that hybrid's."}, {"for": ["none"], "about": "Plane-wave PAW DFT on slabs in the DFT code, with no zero-point terms. A learned potential proposed the structures, r²SCAN+rVV10 converged them, and any other method is a single point on those. This sort of step missed our check against measurements. Against 6 measured barriers to the desorption of H₂ from Si, Ge and diamond, and of HCl and HBr from Ge, with zero-point terms added and the lowest of our mechanisms for each, r²SCAN+rVV10 was off by 0.33 eV on average (15% of their mean size), and too high in 4. On the same structures the error was 0.34 eV (15%) in HSE06-D3(BJ), 0.43 eV (19%) in rev-vdW-DF2, 0.49 eV (21%) in RPBE. Of 8 differences over 0.3 eV between those cases, r²SCAN+rVV10 had the right sign in 8, and was off by 0.63 eV (39%) on average. Most of the references rest on desorption peaks with an assumed prefactor, and are uncertain by about 15%. The largest misses, on diamond, are each for one mechanism. RPBE has no dispersion term, so can put a state that dispersion binds, as it does a large adsorbed molecule, far too high. The methods' agreement is therefore also counted without it."}], "members": [{"member": "H", "note": "Its own record lists a doubt.", "r²SCAN+rVV10": 2.08, "HSE06-D3(BJ)": 2.1, "rev-vdW-DF2": 2.06, "RPBE": 1.7, "ωB97M-V": 2.48}, {"member": "none", "r²SCAN+rVV10": 1.77, "HSE06-D3(BJ)": 1.67, "rev-vdW-DF2": 1.35, "RPBE": 1.0}], "agreement": {"margin": 0.03, "all methods but RPBE": {"on_each_member's_sign": {"agree": 2, "disagree": 0}, "on_each_pair's_order": {"agree": 1, "disagree": 0}}, "all methods": {"on_each_member's_sign": {"agree": 2, "disagree": 0}, "on_each_pair's_order": {"agree": 1, "disagree": 0}}, "HSE06-D3(BJ) against r²SCAN+rVV10": {"on_each_member's_sign": {"agree": 2, "disagree": 0}, "on_each_pair's_order": {"agree": 1, "disagree": 0}, "mean_difference": -0.04, "mean_absolute_difference_as_percent_of_the_mean_size": 3.1, "mean_absolute_difference_in_changes_between_members_as_percent_of_their_mean_size": 38.7}, "rev-vdW-DF2 against r²SCAN+rVV10": {"on_each_member's_sign": {"agree": 2, "disagree": 0}, "on_each_pair's_order": {"agree": 1, "disagree": 0}, "mean_difference": -0.22, "mean_absolute_difference_as_percent_of_the_mean_size": 11.4, "mean_absolute_difference_in_changes_between_members_as_percent_of_their_mean_size": 129.0}, "RPBE against r²SCAN+rVV10": {"on_each_member's_sign": {"agree": 2, "disagree": 0}, "on_each_pair's_order": {"agree": 1, "disagree": 0}, "mean_difference": -0.575, "mean_absolute_difference_as_percent_of_the_mean_size": 29.9, "mean_absolute_difference_in_changes_between_members_as_percent_of_their_mean_size": 125.8}}}]}